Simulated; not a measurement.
{"formula": "HgBeS2", "space_group": "I-42d", "property": "point defect", "of": {"defect": "interstitial Be"}, "method": {"name": "HSE06 supercell at one k-point, with the atoms held where r²SCAN left them after a search in PBEsol, and corrected for its size", "program": "VASP 6.6.1, with our DFT code for the band gap and the permittivities, and pydefect 0.10.1 for the correction"}, "notes": ["Charges from +2 to 0 were calculated, in a supercell of 48 atoms whose images lie 10.1 Å apart. There, at one mean-value k-point, away from Γ, VASP relaxed seven defect structures with PBEsol, and then, with r²SCAN, the best at each charge that the defect held. A relaxation stops, often at its first step in the second functional, once it is predicted to gain under 4 meV more in the first or 8 meV in the second, and that gain is counted. One that runs out of steps may have up to 50 meV left. The size correction (after Kumagai and Oba) uses a static permittivity of 12.8 to 19.1 by axis.", "VASP then ran HSE06 on four of the defect's structures and on the perfect cell, with the atoms held. Those are the states that were stable in r²SCAN or might become so, and the hybrid hasn't tested any other charge. The valence-band top is the perfect cell's highest level, moved by r²SCAN's step from its k-point to the true top, and the gap of 2.5 eV is HSE06's by our DFT code. These values leave out spin–orbit coupling, which hardly changes the ground state's gap.", "Only its likeliest places were calculated, so a lower one may have been missed. Only the nearest neighbours are listed, so longer bonds may be left out.", "The remaining notes are on the crystal's structure and ground state.", "The gap in r²SCAN is typically 20 to 30% too narrow, by our tests."], "caution": "Some of these results are doubtful; see the notes after them.", "structure": {"cell": {"a": 5.481, "c": 10.228}, "sites": [["Hg", "4a", 0, 0, 0], ["Be", "4b", 0, 0, 0.5], ["S", "8d", 0.3182, 0.25, 0.125]], "relaxed_in": "r²SCAN", "starting_structure": "a calculated one from the Alexandria database"}, "values": {"host_band_gap_eV": 2.5, "stable_charges": null, "transition_levels": [{"charges": "+2/0", "above_valence_band_eV": null, "below_conduction_band_eV": null}]}, "ground_state": {"method": "r²SCAN", "program": "our DFT code", "energy_above_hull_meV_per_atom": 45, "magnetic_order": "none"}, "notes_on_the_results": {"notes": ["As the Fermi level rises through the gap, the defect's charge seems to go from +2 to 0. (+2/0) isn't settled: at a charge of +1, the study in r²SCAN, with self-interaction taken out, traps its electron, and the hybrid binds it less than that study does, and by under 0.6 eV if at all, on a structure from that study. Whatever that state's energy, the charges +2 and 0 cross 2.25 eV above the valence-band top and 0.25 eV below the conduction-band bottom. The charge of 0 may not be stable at all, since the state at a charge of +1 may lie lower. No negative state was found to be stable in the gap.", "Counting from the valence-band top, the study from r²SCAN's energies, in the same gap, has (+2/+1) at 1.99 eV; (+1/0) unsettled at 2.31 eV. That study's energy at a charge of +1 isn't plain r²SCAN's, whose self-interaction tends to spread a carrier. The trapped electron's energy is taken from its orbital, as calculated in the same structure without that carrier. Not all of that study's levels are settled.", "At a charge of +2, it has 3 S at 2.03 Å. At a charge of 0, it has 3 S at 2.17 to 2.21 Å, 1 Hg at 2.24 Å and 1 Be at 2.64 Å.", "With self-interaction taken out, the study in r²SCAN traps an electron 0.50 eV from the conduction-band bottom, at a charge of +1. Methods can differ by half an eV or more on such a carrier, even on one structure.", "No run was made at a negative charge, since the search stops where PBEsol shows no level of the defect's own for more electrons, so such a state isn't ruled out.", "These further numbers aren't settled. A state at a charge of +1 isn't counted, since a carrier is bound less than in r²SCAN with its self-interaction taken out. If it is counted, then by HSE06's own states, at +2, +1 and 0, the metastable (+2/+1) lies 0.14 eV below the conduction-band bottom.", "HSE06 often makes so wide a gap too narrow, by a few tenths of an eV or, in the widest, by over 2 eV, so levels may lie further from one edge or both than is given, and one just inside the true gap may be missed."], "on_the_method": {"known_error": "This sort of defect wasn't checked systematically, but donors' levels deeper than 0.1 eV were 0.3 eV from measured ones on average, and anion vacancies' 0.5 eV."}}, "run_times": {"this_property": ["Our DFT code, r²SCAN single point (8 atoms, 75 k-points): 5 s on 4 vCPUs (Intel Xeon).", "Our DFT code, HSE06 single point with band energies (8 atoms, 75 k-points, bands at 1 k-point): 31 s on 16 vCPUs (Intel Xeon).", "Our DFT code, r²SCAN single point with band energies (8 atoms, 147 k-points, bands at 4 k-points): 4 s on 4 vCPUs (AMD EPYC 9R45).", "Our DFT code, r²SCAN DFPT Γ-point phonons, permittivity and Born charges with their ground state (8 atoms, 5×5×5 k-mesh, further k-points of its own for the field's response): 23 s on 16 vCPUs (AMD EPYC).", "Our DFT code, r²SCAN DFPT Γ-point phonons with their ground state (8 atoms, 432 k-points): 28 s on 16 vCPUs (AMD EPYC).", "pydefect, finite-size charge corrections, 16 runs: 1 to 4 s each on 4 vCPUs, summing to 40 s.", "Its runs, timed or not, include those on the perfect crystal, and the semilocal search for the defect's structures."]}}